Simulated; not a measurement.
{"formula": "C4S6", "space_group": "P2_1/c", "property": "refractive index and optical absorption", "method": {"name": "r²SCAN+rVV10 by independent particles, moved to HSE06's gap, without excitons, local fields, phonons or spin–orbit coupling", "program": "dft", "known_error": "In our tests on three crystals of molecules or rare-gas atoms the refractive index was 6 to 9% too high, partly because their relaxed cells are denser than the measured ones."}, "notes": ["Local fields, which are strong in a molecule or a molecular ion, would lower the index most along its bonds, and can halve the birefringence.", "The onsets rest on HSE06's gap, which is too narrow in such crystals, and leave out excitons, which lower a real edge and so take back much of that error, or reverse it. In our two tests, that gap lay 0.3 and 0.4 eV above the measured edge of absorption.", "Coordinates of k are in the reciprocal axes of the conventional cell.", "The remaining notes are on the crystal's structure and ground state.", "A real form can lie above another if it is made at high pressure or temperature. DFT can also misrank two forms, as r²SCAN puts rutile above anatase, and hcp Co above bcc."], "caution": "The crystal's structure or ground state is in some doubt; see the notes after the results.", "values": {"refractive_index_at_long_wavelengths": 2.37, "electronic_permittivity": 5.64, "refractive_index_at_589_nm": 2.7, "refractive_index_at_589_nm_by_polarisation": {"at 23° from a": 2.51, "at 42° from c": 2.53, "along b": 3.02}, "birefringence_at_long_wavelengths": 0.359, "birefringence_at_589_nm": 0.511, "abbe_number": null, "onset_of_direct_absorption_at_1_per_μm_eV": 2.46, "onset_above_band_gap_eV": 0.13, "onset_of_direct_absorption_at_10_per_μm_eV": 2.59, "direct_absorption_at_589_nm_per_μm": 0, "efficiency_of_an_ideal_solar_cell_0.5_μm_thick_by_direct_absorption_percent": 13.0}, "structure": {"cell": {"a": 5.746, "b": 6.675, "c": 10.449, "beta": 108.72}, "sites": [["C", "4e", 0.0745, 0.0068, 0.4607], ["C", "4e", 0.2141, 0.6883, 0.6035], ["S", "4e", 0.0282, 0.2098, 0.3531], ["S", "4e", 0.2892, 0.6811, 0.9784], ["S", "4e", 0.3657, 0.0119, 0.179]], "relaxed_in": "r²SCAN+rVV10", "starting_structure": "a measured one from the Crystallography Open Database"}, "ground_state": {"method": "r²SCAN+rVV10", "program": "dft", "energy_above_hull_meV_per_atom": 315, "magnetic_order": "none"}, "notes_on_the_results": {"notes": ["Every transition is moved up by 0.59 eV, which makes the least direct gap 2.36 eV, as in HSE06. The band gap in HSE06 is 2.33 eV, and without phonons nothing is absorbed between the two.", "The transition across r²SCAN+rVV10's least direct gap, at a point near k = (0.5, 0.15, 0.01), is forbidden or nearly so: its Kane energy 2|p|²/m is under 0.01 eV. The first transition at that point whose mean Kane energy is 1 eV or more lies 2.14 eV higher.", "Some polarisation reaches 1 per μm at 2.42 eV, and at 2.68 eV all of them do, a spread of 0.26 eV. The first polarisation lies along b and the last at 35° from a, 90° apart.", "Up to 9 eV, the mean ε₂, smoothed by 0.1 eV, has 5 peaks, of which the lowest in energy and the most prominent are 7.5 at 3.0 eV, 4.1 at 4.2 eV, 6.9 at 6.0 eV and 5.1 at 8.7 eV.", "The mean index rises by 0.7711 from 656 to 486 nm, for an Abbe number of 2.2, which doesn't count, since the crystal absorbs at or near those wavelengths.", "Sunlight (AM1.5G) offers 8.5 mA/cm² above the band gap of 2.33 eV, of which a film 500 nm thick on a mirror, with no reflection at its front, absorbs 6.9. With only the radiative loss of a perfect absorber with that gap, a film's efficiency would be 13.0%.", "The remaining notes are on the crystal's structure and ground state.", "Another structure of this formula, one from the Materials Project in space group P2_1/c too, made of separate C₄S₆ molecules whose atoms are bonded differently, lies 35 meV per atom below the crystal.", "In our tests on crystals of molecules, so narrow a gap in r²SCAN+rVV10 was typically 25 to 40% narrower than HSE06's, which may itself be too narrow."]}, "run_times": {"this_property": ["HSE06 single point with band energies (20 atoms, 30 k-points, bands at 8 k-points): 25 s on 16 vCPUs (AMD EPYC).", "r²SCAN+rVV10 single point with independent-particle optics (20 atoms, 60 k-points, 126 bands, k·p interpolation between the k-points): 16 s on 16 vCPUs (Intel Xeon).", "r²SCAN+rVV10 single point with independent-particle optics (20 atoms, 60 k-points, 1 k-point for the optics, 32 empty bands): 15 s on 16 vCPUs (Intel Xeon).", "Together these used 15 vCPU-minutes."]}}